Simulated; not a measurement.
{"formula": "HfCuSn2", "space_group": "P4/nmm", "property": "electric field gradients and quadrupole couplings", "method": {"name": "r²SCAN", "program": "dft", "known_error": "In our tests on 74 crystals, 83 quadrupole couplings of various elements lay typically 10% from the measured ones, and within 25% four times in five, though small ones can be far off."}, "notes": ["The gradients are for atoms at rest. Vzz is the tensor's principal value of largest size. A coupling is the size of eQVzz/h, for the isotope's tabulated quadrupole moment Q (Stone, IAEA, INDC(NDS)-0833, 2021). A site's number counts its element's sites in the structure's order.", "Spin–orbit coupling is left out, which can move the gradients at and beside Hf and Sn. In our tests it moved some heavy elements' by next to nothing, and Bi's in Bi₂Se₃ by over half.", "The remaining notes are on the crystal's structure and ground state.", "r²SCAN puts grey tin, the reference for Sn, about 0.1 eV per atom too far below white tin, the metal (against the real difference in Mehl et al., arXiv:2010.07168). So a metal's formation energy can be about 0.1 eV too high for each Sn atom, as our fit to measured intermetallics also finds, with a wide scatter. That changes its energy above the hull only where elemental Sn is a competing phase."], "caution": "Some of these results are doubtful; see the notes after them.", "structure": {"origin_choice": 2, "cell": {"a": 4.153, "c": 9.149}, "sites": [["Hf", "2c", 0.25, 0.25, 0.2479], ["Cu", "2a", 0.75, 0.25, 0], ["Sn", "2b", 0.75, 0.25, 0.5], ["Sn", "2c", 0.25, 0.25, 0.8263]], "relaxed_in": "r²SCAN", "starting_structure": "a guess, made by putting other elements into another crystal's structure, and relaxing or resizing it with learned potentials"}, "values": {"sites": {"Hf": {"Vzz_1e21_V_per_m2": -7.26, "asymmetry": 0.0, "isotope": "177Hf", "quadrupole_coupling_size_MHz": 592, "highest_NQR_line_MHz": 127}, "Cu": {"Vzz_1e21_V_per_m2": -0.12, "asymmetry": 0.0, "Vzz_axis": "along c", "isotope": "63Cu", "quadrupole_coupling_size_MHz": 0.628, "highest_NQR_line_MHz": 0.314}, "Sn1": {"Vzz_1e21_V_per_m2": -14.1, "asymmetry": 0.0}, "Sn2": {"Vzz_1e21_V_per_m2": 14.8, "asymmetry": 0.0}}}, "ground_state": {"method": "r²SCAN", "program": "dft", "energy_above_hull_meV_per_atom": 22, "magnetic_order": "none"}, "notes_on_the_results": {"notes": ["At Cu, a coarser mesh of k-points changes the gradient by 9%.", "By Löwdin's projections, Cu's d orbitals hold 9.74 electrons, and dxy + dx²−y² − (dxz + dyz)/2 − dz² is +0.02, with z along the axis of Vzz. These counts move charge from anions to cations, so they compare only between sites with like neighbours, and to about 0.03 electron. A positive imbalance makes Vzz more positive, but uneven p orbitals, which aren't counted, often outweigh it.", "At Hf, Sn1 and Sn2, a coarser mesh of k-points may change the gradient by up to a quarter, or by 0.04 × 10²¹ V/m² where it is small."]}, "run_times": {"this_property": ["r²SCAN single point with electric field gradients (8 atoms, 2,400 k-points): 16 s on 16 vCPUs (AMD EPYC).", "r²SCAN single point with electric field gradients (8 atoms, 1,210 k-points): 23 s on 4 vCPUs (AMD EPYC).", "r²SCAN single point (8 atoms, 576 k-points): 19 s on 4 vCPUs (AMD EPYC).", "Together these used 7.1 vCPU-minutes."]}}